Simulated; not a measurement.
{"formula": "Zr3Zn3C", "space_group": "Fd-3m", "property": "electron–phonon coupling and superconductivity", "method": {"name": "Harmonic phonons and their coupling to the electrons by linear response in r²SCAN, without spin–orbit coupling, and then the isotropic Eliashberg equations, with an assumed μ* of 0.13, the conventional value (arXiv:cond-mat/9604124), which we take at the phonons' root mean square energy", "program": "dft", "known_error": "In our tests on 39 superconductors it gave 0.3 to 5.5 times the measured transition temperature, and typically 1.3 times, on 20 its λ was typically 1.5 times the value inferred from experiment, and a few metals that hardly superconduct, or don't, got transitions of up to 12 K."}, "notes": ["The mesh of phonons stands for a supercell 12 Å wide. The electrons' smearing of 0.4 eV, with which the phonons were calculated, can hide a weak charge-density wave. For the sums over the Fermi surface, the phonons and their coupling were interpolated onto a much denser mesh.", "Our own script gets the gap at 0 K, which is Δ and not 2Δ, from the isotropic transition by Mitrović's fit, the coherence length from that gap, and the penetration depth from λ and the plasma energy, as means over directions for a crystal without defects."], "caution": "Some of these results are doubtful; see the notes after them.", "values": {"electron_phonon_coupling_lambda": 0.66, "lambda_by_the_element_that_moves": {"Zr": 0.33, "Zn": 0.28, "C": 0.05}, "three_lowest_branches_share_of_lambda_percent": 7, "most_strongly_coupled_share_of_the_zone_that_gives_half_of_lambda_percent": 49, "superconducting_temperature_K": 4.5, "superconducting_temperature_at_other_mu_star_K": {"0.10": 6.3, "0.16": 3.1}, "superconducting_temperature_anisotropic_K": 4.8, "superconducting_temperature_by_mcmillans_formula_K": 4.9, "superconducting_temperature_by_allen_and_dynes_formula_K": 5.1, "superconducting_gap_meV": 0.7, "gap_spread_percent": 25, "london_penetration_depth_nm": 140, "coherence_length_nm": 27, "sommerfeld_coefficient_with_phonon_enhancement_mJ_per_K2_per_mol_of_formula_units": 24, "states_of_both_spins_at_fermi_level_per_eV_per_atom": 0.87, "plasma_energy_eV": 1.8, "root_mean_square_fermi_speed_1e6_m_per_s": 0.15, "coupling_weighted_logarithmic_mean_phonon_energy_meV": 19, "coupling_weighted_root_mean_square_phonon_energy_meV": 25, "lambda_times_mean_square_phonon_energy_meV2": 430, "phonon_energy_below_which_half_of_lambda_lies_meV": 19, "highest_phonon_energy_meV": 70}, "structure": {"origin_choice": 2, "cell": {"a": 12.182}, "sites": [["Zr", "48f", 0.4342, 0.125, 0.125], ["Zn", "16c", 0, 0, 0], ["Zn", "32e", 0.2047, 0.2047, 0.2047], ["C", "16d", 0.5, 0.5, 0.5]], "relaxed_in": "r²SCAN", "starting_structure": "a calculated one from the Materials Project"}, "ground_state": {"method": "r²SCAN", "program": "dft", "energy_above_hull_meV_per_atom": 0, "magnetic_order": "none"}, "notes_on_the_results": {"notes": ["The density of states is averaged over much less than 0.1 eV, and a mean over that range differs from it.", "The anisotropic transition temperature is from equations that let the gap vary over the Fermi surface, and follow the density of states away from the Fermi level. At a quarter of that temperature, the middle 90% of the states at the Fermi level have gaps of 0.65 to 0.84 meV, a spread of 25% of their mean.", "With an eighth of the points on the mesh for the Fermi surface, λ comes out 9% lower, and the transition 1.3 K lower. That is usually mostly the coarser mesh's own error, and no error bar. The full mesh's density of states is within 3% of the converged one. The phonons' own mesh wasn't refined. At q = (0.5, 0.5, 0.5) in the reciprocal axes of the cell that is given, where a distortion would double the primitive cell, the phonons are merely interpolated, so an instability there could be missed.", "The Fermi level lies on a narrow peak, where the density of states is 56% above its mean over about 0.2 eV either way. The smeared phonons don't feel that peak, and scattering would wash it out, so λ may be too high. Spin fluctuations are left out, and if they are strong here they would lower the transition, or remove it."]}, "run_times": {"this_property": ["r²SCAN single point (28 atoms, 3×3×3 k-mesh): 10 s on 4 vCPUs (AMD EPYC).", "r²SCAN single point (28 atoms, 6×6×6 k-mesh): 10 s on 16 vCPUs (AMD EPYC).", "r²SCAN relaxation (28 atoms, 5×5×5 k-mesh, 2 steps): 8 s on 16 vCPUs (AMD EPYC).", "r²SCAN DFPT electron–phonon coupling with its ground state, Boltzmann resistivity and Eliashberg equations (28 atoms, 108 k-points, 4-point q-mesh, 2,048-point fine k- and q-mesh): 11 h on 60 vCPUs (Intel Xeon).", "Together these used 656 vCPU-hours."]}}